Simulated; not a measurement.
{"formula": "BaWO4", "space_group": "I4_1/a", "property": "the optical frequencies, with the atoms that move in each", "method": {"name": "lattice dynamics at Γ, starting from the crystal as relaxed in r²SCAN", "program": "our DFT code", "run_in": "r²SCAN", "as_run": ["Our DFT code calculated the vibrations at Γ by perturbation theory in r²SCAN, for the relaxed crystal."], "in_general": "The harmonic frequencies at the zone centre of the primitive cell are calculated in the ground state's own method and magnetic order, for a metal or an insulator. They leave out the longitudinal shift, anharmonicity and the rest of the zone, so they can't show that a crystal is stable. Against 15 or more crystals' measurements, r²SCAN's and HSE06's highest frequency was typically 2 or 3% off, more if soft. Our DFT code gives the force constants, or VASP the forces on displaced atoms, from which our own scripts take them. The scripts impose the crystal's symmetry and the acoustic sum rule, and find the modes."}, "notes": ["Our DFT code calculated the vibrations at Γ by perturbation theory in r²SCAN, for the relaxed crystal."], "values": {"lowest_optical_vibration_at_Γ_in_cm⁻¹": 62, "highest_vibration_at_Γ_without_the_longitudinal_shift_in_cm⁻¹": 938}, "structure": {"origin_choice": 2, "cell": {"a": 5.644, "c": 12.687}, "sites": [["Ba", "4a", 0, 0.25, 0.125], ["W", "4b", 0, 0.25, 0.625], ["O", "16f", 0.125, 0.0196, 0.7036]], "relaxed_in": "r²SCAN", "starting_structure": "a calculated one from the Materials Project"}, "notes_on_the_results": {"notes": ["Optical vibrations at Γ in cm⁻¹, each with the element that has the largest share of its kinetic energy: 62 (73% W), 77 (×2, 43% W), 101 (×2, 58% Ba), 102 (×2, 50% O), 115 (63% Ba), 131 (88% Ba), 134 (×2, 58% O), 156 (100% O), 194 (×2, 89% O), 206 (100% O), 268 (90% O), 302 (×2, 88% O), 328 (99% O), 331 (100% O), 348 (96% O), 352 (×2, 93% O), 377 (98% O), 385 (100% O), 799 (×2, 88% O), 806 (89% O), 811 (×2, 88% O), 833 (87% O), 937 (100% O), 938 (100% O). In a polar crystal these are the transverse frequencies.", "Each element's frequency in cm⁻¹, if one of its atoms moved in every primitive cell, all in step, with the other atoms held, as a root mean square over sites and directions: Ba 102, W 307 and O 519. The root mean square of all the frequencies at Γ, with the three acoustic ones as zero, is 444 cm⁻¹."]}, "run_times": {"this_calculation": ["Our DFT code, r²SCAN DFPT Γ-point phonons with their ground state (12 atoms, 4×4×4 k-mesh): 2.3 min on 16 vCPUs (Intel Xeon)."]}}